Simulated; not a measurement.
{"series": "The ions of YH2X, in the gas", "what_changes": "the ligand X", "about": "These values are gathered from the members' own records, and the series may have further members that aren't given here. A pair of members is compared in the methods that have both. The methods disagree on it if two put it in opposite orders, each by more than any stated margin, and it's otherwise too close to tell if one is within that margin. Signs are counted likewise. A percentage is null where the mean size is within the margin. Agreement between methods doesn't show that they're right.", "quantities": [{"quantity": "the vertical ionisation energy, in eV", "methods_and_checks": ["Single points in PySCF, in a triple-zeta basis with diffuse functions (quadruple zeta for CCSD(T)), on ωB97X-D3(BJ) structures, with a shared spin–orbit shift and, unless the value is vertical, zero-point energy. A member may never have been made. The check that follows covers only the members that are marked as within it. On 24 measured vertical ionisation energies of transition metals' compounds (d⁰ and d¹⁰ halides and oxides, metallocenes and two carbonyls), ωB97M-V is off by a mean of 0.22 eV (2.3%), which passes the limit of 5% that was set beforehand, as do its trends."], "members": [{"member": "YH3 (X = H)", "ωB97M-V": 9.6, "PBE0-D3(BJ)": 9.22, "r²SCAN-D4": 9.03, "B2GP-PLYP-D3(BJ)": 9.44, "CCSD(T)": 9.58}, {"member": "YH2(NH2) (X = NH2, amido)", "ωB97M-V": 9.14, "PBE0-D3(BJ)": 8.78, "r²SCAN-D4": 8.57, "B2GP-PLYP-D3(BJ)": 8.96, "CCSD(T)": 9.13}, {"member": "YH2(OH) (X = OH, hydroxo)", "ωB97M-V": 9.15, "PBE0-D3(BJ)": 8.78, "r²SCAN-D4": 8.57, "B2GP-PLYP-D3(BJ)": 8.97, "CCSD(T)": 9.15}], "agreement": {"margin": 0.05, "all methods": {"on_each_member's_sign": {"agree": 3, "disagree": 0}, "on_each_pair's_order": {"agree": 2, "disagree": 0, "too_close_to_tell": 1}}, "PBE0-D3(BJ) against ωB97M-V": {"on_each_member's_sign": {"agree": 3, "disagree": 0}, "on_each_pair's_order": {"agree": 2, "disagree": 0, "too_close_to_tell": 1}, "mean_difference": -0.37, "mean_absolute_difference_as_percent_of_the_mean_size": 4.0, "mean_absolute_difference_in_changes_between_members_as_percent_of_their_mean_size": 4.3}, "r²SCAN-D4 against ωB97M-V": {"on_each_member's_sign": {"agree": 3, "disagree": 0}, "on_each_pair's_order": {"agree": 2, "disagree": 0, "too_close_to_tell": 1}, "mean_difference": -0.573, "mean_absolute_difference_as_percent_of_the_mean_size": 6.2, "mean_absolute_difference_in_changes_between_members_as_percent_of_their_mean_size": 2.2}, "B2GP-PLYP-D3(BJ) against ωB97M-V": {"on_each_member's_sign": {"agree": 3, "disagree": 0}, "on_each_pair's_order": {"agree": 2, "disagree": 0, "too_close_to_tell": 1}, "mean_difference": -0.173, "mean_absolute_difference_as_percent_of_the_mean_size": 1.9, "mean_absolute_difference_in_changes_between_members_as_percent_of_their_mean_size": 4.3}, "CCSD(T) against ωB97M-V": {"on_each_member's_sign": {"agree": 3, "disagree": 0}, "on_each_pair's_order": {"agree": 2, "disagree": 0, "too_close_to_tell": 1}, "mean_difference": -0.01, "mean_absolute_difference_as_percent_of_the_mean_size": 0.1, "mean_absolute_difference_in_changes_between_members_as_percent_of_their_mean_size": 4.3}}}, {"quantity": "the adiabatic ionisation energy, in eV", "methods_and_checks": ["Single points in PySCF, in a triple-zeta basis with diffuse functions (quadruple zeta for CCSD(T)), on ωB97X-D3(BJ) structures, with a shared spin–orbit shift and, unless the value is vertical, zero-point energy. A member may never have been made. Each ion has the lowest form that any start reached. Other isomers weren't searched for, and may lie lower. The check that follows covers only the members that are marked as within it. On 23 measured adiabatic ionisation energies of transition metals' compounds (small oxides, carbonyls, Cp compounds and three monofluorides), ωB97M-V is off by a mean of 0.22 eV (2.9%), which passes the limit of 5% that was set beforehand, as do its trends."], "members": [{"member": "YH3 (X = H)", "note": "YH3⁺ has 1 new H–H contact at a bonding distance (0.78 Å). So this value isn't comparable with an intact ion's.", "ωB97M-V": 7.47, "PBE0-D3(BJ)": 7.31, "r²SCAN-D4": 7.27, "B2GP-PLYP-D3(BJ)": 7.4, "CCSD(T)": 7.56}, {"member": "YH2(NH2) (X = NH2, amido)", "note": "YH2(NH2)⁺ has 1 new N–H contact at a bonding distance (1.02 Å). So this value isn't comparable with an intact ion's.", "ωB97M-V": 6.93, "PBE0-D3(BJ)": 6.74, "r²SCAN-D4": 6.77, "B2GP-PLYP-D3(BJ)": 6.82, "CCSD(T)": 6.96}, {"member": "YH2(OH) (X = OH, hydroxo)", "note": "YH2(OH)⁺ has 1 new H–H contact at a bonding distance (0.75 Å). So this value isn't comparable with an intact ion's.", "ωB97M-V": 7.16, "PBE0-D3(BJ)": 6.98, "r²SCAN-D4": 6.89, "B2GP-PLYP-D3(BJ)": 6.96, "CCSD(T)": 7.1}], "agreement": {"margin": 0.05, "all methods": {"on_each_member's_sign": {"agree": 3, "disagree": 0}, "on_each_pair's_order": {"agree": 3, "disagree": 0}}, "PBE0-D3(BJ) against ωB97M-V": {"on_each_member's_sign": {"agree": 3, "disagree": 0}, "on_each_pair's_order": {"agree": 3, "disagree": 0}, "mean_difference": -0.177, "mean_absolute_difference_as_percent_of_the_mean_size": 2.5, "mean_absolute_difference_in_changes_between_members_as_percent_of_their_mean_size": 5.6}, "r²SCAN-D4 against ωB97M-V": {"on_each_member's_sign": {"agree": 3, "disagree": 0}, "on_each_pair's_order": {"agree": 3, "disagree": 0}, "mean_difference": -0.21, "mean_absolute_difference_as_percent_of_the_mean_size": 2.9, "mean_absolute_difference_in_changes_between_members_as_percent_of_their_mean_size": 20.4}, "B2GP-PLYP-D3(BJ) against ωB97M-V": {"on_each_member's_sign": {"agree": 3, "disagree": 0}, "on_each_pair's_order": {"agree": 3, "disagree": 0}, "mean_difference": -0.127, "mean_absolute_difference_as_percent_of_the_mean_size": 1.8, "mean_absolute_difference_in_changes_between_members_as_percent_of_their_mean_size": 24.1}, "CCSD(T) against ωB97M-V": {"on_each_member's_sign": {"agree": 3, "disagree": 0}, "on_each_pair's_order": {"agree": 3, "disagree": 0}, "mean_difference": 0.02, "mean_absolute_difference_as_percent_of_the_mean_size": 0.8, "mean_absolute_difference_in_changes_between_members_as_percent_of_their_mean_size": 27.8}}}, {"quantity": "the adiabatic electron affinity, in eV", "methods_and_checks": ["Single points in PySCF, in a triple-zeta basis with diffuse functions (quadruple zeta for CCSD(T)), on ωB97X-D3(BJ) structures, with a shared spin–orbit shift and, unless the value is vertical, zero-point energy. A member may never have been made. Each ion has the lowest form that any start reached. Other isomers weren't searched for, and may lie lower. The check that follows covers only the members that are marked as within it. On 36 measured adiabatic electron affinities of transition metals' compounds (mostly oxides and carbonyls, with only two halides), ωB97M-V is off by a mean of 0.20 eV (9.8%), which passes the limit of 12% that was set beforehand, as do its trends."], "members": [{"member": "YH3 (X = H)", "ωB97M-V": 0.72, "PBE0-D3(BJ)": 0.9, "r²SCAN-D4": 0.97, "B2GP-PLYP-D3(BJ)": 0.84, "CCSD(T)": 0.89}, {"member": "YH2(NH2) (X = NH2, amido)", "ωB97M-V": 0.47, "PBE0-D3(BJ)": 0.65, "r²SCAN-D4": 0.69, "B2GP-PLYP-D3(BJ)": 0.59, "CCSD(T)": 0.65}, {"member": "YH2(OH) (X = OH, hydroxo)", "ωB97M-V": 0.53, "PBE0-D3(BJ)": 0.73, "r²SCAN-D4": 0.78, "B2GP-PLYP-D3(BJ)": 0.66, "CCSD(T)": 0.7}], "agreement": {"margin": 0.05, "all methods": {"on_each_member's_sign": {"agree": 3, "disagree": 0}, "on_each_pair's_order": {"agree": 2, "disagree": 0, "too_close_to_tell": 1}}, "PBE0-D3(BJ) against ωB97M-V": {"on_each_member's_sign": {"agree": 3, "disagree": 0}, "on_each_pair's_order": {"agree": 3, "disagree": 0}, "mean_difference": 0.187, "mean_absolute_difference_as_percent_of_the_mean_size": 32.6, "mean_absolute_difference_in_changes_between_members_as_percent_of_their_mean_size": 8.0}, "r²SCAN-D4 against ωB97M-V": {"on_each_member's_sign": {"agree": 3, "disagree": 0}, "on_each_pair's_order": {"agree": 3, "disagree": 0}, "mean_difference": 0.24, "mean_absolute_difference_as_percent_of_the_mean_size": 41.9, "mean_absolute_difference_in_changes_between_members_as_percent_of_their_mean_size": 12.0}, "B2GP-PLYP-D3(BJ) against ωB97M-V": {"on_each_member's_sign": {"agree": 3, "disagree": 0}, "on_each_pair's_order": {"agree": 3, "disagree": 0}, "mean_difference": 0.123, "mean_absolute_difference_as_percent_of_the_mean_size": 21.5, "mean_absolute_difference_in_changes_between_members_as_percent_of_their_mean_size": 4.0}, "CCSD(T) against ωB97M-V": {"on_each_member's_sign": {"agree": 3, "disagree": 0}, "on_each_pair's_order": {"agree": 2, "disagree": 0, "too_close_to_tell": 1}, "mean_difference": 0.173, "mean_absolute_difference_as_percent_of_the_mean_size": 30.2, "mean_absolute_difference_in_changes_between_members_as_percent_of_their_mean_size": 4.0}}}, {"quantity": "the peak of the total cross section for ionisation by electrons, in Å²", "methods_and_checks": ["The binary-encounter-Bethe (BEB) model, on PySCF's Hartree–Fock orbitals with its threshold moved to DFT's ionisation energy, or on G₀W₀'s levels from ωB97X-D3(BJ). Both have core potentials beyond Ne. On 1 measured peak cross section of a transition metal's compound, BEB on Hartree–Fock's levels is off by 0.30 Å² (2.0%), but that is too few to judge."], "members": [{"member": "YH3 (X = H)", "BEB on Hartree–Fock's levels": 6.95, "BEB on G₀W₀'s levels": 7.14}, {"member": "YH2(NH2) (X = NH2, amido)", "BEB on Hartree–Fock's levels": 8.51, "BEB on G₀W₀'s levels": 9.28}, {"member": "YH2(OH) (X = OH, hydroxo)", "BEB on Hartree–Fock's levels": 7.49, "BEB on G₀W₀'s levels": 8.24}], "agreement": {"BEB on G₀W₀'s levels against BEB on Hartree–Fock's levels": {"on_each_member's_sign": {"agree": 3, "disagree": 0}, "on_each_pair's_order": {"agree": 3, "disagree": 0}, "mean_difference": 0.57, "mean_absolute_difference_as_percent_of_the_mean_size": 7.5, "mean_absolute_difference_in_changes_between_members_as_percent_of_their_mean_size": 37.2}}}, {"quantity": "the mean static electronic polarisability, in Å³", "methods_and_checks": ["ωB97M-V without its VV10 term, in PySCF, with all electrons in x2c-TZVPPall and diffuse functions. The polarisability is the electronic part alone, from the dipole in small static fields. The check that follows covers only the members that are marked as within it. On 16 measured polarisabilities (of hydrides, halides, three metallocenes and OsO4), ωB97M-V is off by a mean of 0.31 Å³ (3.6%), which passes the limit of 6% that was set beforehand, as do its trends."], "members": [{"member": "YH3 (X = H)", "ωB97M-V": 7.7}, {"member": "YH2(NH2) (X = NH2, amido)", "ωB97M-V": 8.84}, {"member": "YH2(OH) (X = OH, hydroxo)", "ωB97M-V": 7.78}]}]}